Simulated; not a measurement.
{"formula": "VFeB3", "space_group": "Cmcm", "property": "electric field gradients and quadrupole couplings", "method": {"name": "r²SCAN", "program": "dft", "known_error": "In our tests on 74 crystals, none a known magnet or with a U, 83 quadrupole couplings lay typically 10% from the measured ones, but small ones can be far off, and in four salts with nearly degenerate d orbitals Fe's Mössbauer splittings were mostly 1.6 to 3 times too large."}, "notes": ["The gradients are for atoms at rest. Vzz is the tensor's principal value of largest size. A coupling is the size of eQVzz/h, for the isotope's tabulated quadrupole moment Q (Stone, IAEA, INDC(NDS)-0833, 2021). A site's number counts its element's sites in the structure's order.", "The gradients are those of the magnetic state, whose order, uneven filling of the orbitals or slight distortion can give a site a gradient or an asymmetry that the structure's symmetry forbids. Where it makes a site's atoms differ, the largest is given. An NQR line leaves out the hyperfine field of that order, which would split it.", "The remaining notes are on the crystal's structure and ground state.", "r²SCAN can give a metal moments that are too large, or that the real one lacks, and can choose the wrong order."], "caution": "Some of these results are doubtful; see the notes after them.", "values": {"sites": {"V": {"Vzz_1e21_V_per_m2": 1.56, "asymmetry": 0.33, "isotope": "51V", "quadrupole_coupling_size_MHz": 1.96, "highest_NQR_line_MHz": 0.415}, "Fe": {"Vzz_1e21_V_per_m2": -5.35, "asymmetry": 0.07}, "B1": {"Vzz_1e21_V_per_m2": 0.09, "asymmetry": 0.43, "Vzz_axis": "along c", "isotope": "11B", "quadrupole_coupling_size_MHz": 0.093, "highest_NQR_line_MHz": 0.048}, "B2": {"Vzz_1e21_V_per_m2": 0.21, "asymmetry": 0.08, "Vzz_axis": "along a", "isotope": "11B", "quadrupole_coupling_size_MHz": 0.208, "highest_NQR_line_MHz": 0.104}, "B3": {"Vzz_1e21_V_per_m2": 0.24, "asymmetry": 0.26, "Vzz_axis": "along a", "isotope": "11B", "quadrupole_coupling_size_MHz": 0.235, "highest_NQR_line_MHz": 0.119}}}, "structure": {"cell": {"a": 2.992, "b": 17.698, "c": 2.959}, "sites": [["V", "4c", 0, 0.0726, 0.25], ["Fe", "4c", 0, 0.7963, 0.25], ["B", "4c", 0, 0.3774, 0.25], ["B", "4c", 0, 0.4752, 0.25], ["B", "4c", 0, 0.6776, 0.25]], "relaxed_in": "r²SCAN", "starting_structure": "a calculated one from the Alexandria database"}, "ground_state": {"method": "r²SCAN", "program": "dft", "energy_above_hull_meV_per_atom": 0, "magnetic_order": "antiferromagnetic"}, "notes_on_the_results": {"notes": ["By Löwdin's projections, B1's p orbital along the axis of Vzz holds 0.87 electrons, and the two across it 0.92 each on average; B2's p orbital along the axis of Vzz holds 0.92 electrons, and the two across it 0.88 each on average; B3's p orbital along the axis of Vzz holds 0.92 electrons, and the two across it 0.91 each on average. These counts move charge from anions to cations, so they compare only between sites with like neighbours, and to about 0.03 electron. In our tests an imbalance of under 0.2 electron followed the gradient poorly.", "At V and Fe, a coarser mesh of k-points may change the gradient by up to a quarter, or by 0.04 × 10²¹ V/m² where it is small."]}, "run_times": {"this_property": ["r²SCAN single point with electric field gradients, 2 runs (10 atoms, spin-polarised): 81 s (2,376 k-points) and 2.7 min (5,040 k-points) on 16 vCPUs (AMD EPYC).", "r²SCAN single point (10 atoms, 1,056 k-points, spin-polarised): 47 s on 16 vCPUs (AMD EPYC).", "Together these used 78 vCPU-minutes."]}}